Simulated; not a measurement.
{"guest": "Ti", "face": "tetragonal MoSi₂(110)", "about": "Ti in place of Mo, from the face inwards. That bears on whether it gathers at the face of a growing film of MoSi2, or is buried in it. The face was cut from the crystal with a = 3.22, c = 7.87 Å, with Mo and Si outermost.", "method": "Plane-wave PAW DFT in VASP 6.6.1, with its usual datasets at 450 eV. rev-vdW-DF2 made the structures, from the proposals of the learned potential PET-MAD. RPBE, BEEF-vdW and r²SCAN+rVV10 are single points on those, with all lengths scaled to each one's own lattice. The face is an ideal one, in a small cell with no other defect, and energies are electronic unless they say otherwise. The slab is Mo18Si36, 11.4 Å thick with its lowest 18 atoms held, in a cell of 0.54 nm² by 24.9 Å. Its k-mesh is 3×3 for structures and 5×5 for energies, which are extrapolated from a Gaussian smearing of 0.2 eV, and have a dipole correction. The slab's runs have no spin, and each state was tested for a magnet from one start in rev-vdW-DF2. Against rev-vdW-DF2's, lengths are +0.5% in RPBE, +0.0% in BEEF-vdW, -0.5% in r²SCAN+rVV10. The guest is counted from solid Ti, and the atom that it replaces from solid Mo, which needn't be in equilibrium with this compound.", "search": "One Mo atom was replaced in each of 3 of its planes. At each site, PET-MAD relaxed 32 starts up to 1.5 Å off the site, and DFT the lowest one or two that stayed within 2.4 Å of it and left the other atoms on theirs. Any structure in which whole planes of the film had slid was set aside, even if lower, since these values are for the unfaulted film. The guest may be lower between the atoms, on top of the face, or where a neighbour has filled the site, none of which is sought here, and nor is any barrier.", "known_errors": ["Our check against measurements, mostly quoted ones, had only lone atoms in pure metals, with no halogen and only two on a lattice site. It added the interstitials' zero-point energies. For the deepest H's energy against the enthalpy of solution in the bulk, in 14 cases (H), rev-vdW-DF2 was off by a mean 0.11 eV (24% of their mean size), and by 21% in the changes between them, which met our mark. The first figure is 42% in RPBE, 52% in BEEF-vdW and 23% in r²SCAN+rVV10. For the face's state against the deepest, beside the enthalpy of segregation, in 15 cases (C, S, Si and H), rev-vdW-DF2 was off by a mean 0.29 eV (23% of their mean size), and by 56% in the changes between them, which missed our mark. The first figure is 25% in RPBE, 25% in BEEF-vdW and 30% in r²SCAN+rVV10. Those on a lattice site were off by 0.70 eV (50%) and 0.75 eV (79%), against measurements that we had marked beforehand as weak.", "In random samples, the differences between a case's states and tops moved by a mean 0.01 eV (1% of their mean size) and at most 0.10 eV, in 174 cases, with two more k-points each way in rev-vdW-DF2. Lone atoms' formation energies then moved by a mean 0.01 eV (1% of their mean size) and at most 0.14 eV, in 171 cases. The Bader charges' grid wasn't tested.", "Our DFT code, a second code with its own datasets, differed on the energies between states and tops by a mean 0.02 eV (1% of their mean size) and at most 0.14 eV, in 122 cases, and in r²SCAN+rVV10 by a mean 0.02 eV (1% of their mean size) and at most 0.15 eV, in 122 cases. It didn't repeat the formation energies.", "On lattice sites, a larger slab moved those differences in rev-vdW-DF2 by a mean 0.11 eV (13% of their mean size) and at most 0.53 eV, in 18 cases, and the formation energies by a mean 0.09 eV (5% of their mean size) and at most 0.59 eV, in 20 cases.", "Between the atoms, a larger slab moved those differences in rev-vdW-DF2 by a mean 0.08 eV (4% of their mean size) and at most 0.37 eV, in 9 cases, and the formation energies by a mean 0.05 eV (4% of their mean size) and at most 0.20 eV, in 9 cases.", "With three times the starts, on the same potential, 1 of 119 states and 1 of 15 tops were new or over 0.05 eV lower."], "sites": [{"site_under_the_outermost_atoms_Å": 0.1, "the_guest_lies": "in the site", "formation_energy_eV": {"rev-vdW-DF2": -0.48, "RPBE": -0.38, "BEEF-vdW": -0.4, "r²SCAN+rVV10": -0.43, "range": "0.10 eV, 24% of their mean size", "signs": "agree"}, "energy_over_that_at_4.6_Å_eV": {"rev-vdW-DF2": -0.74, "RPBE": -0.74, "BEEF-vdW": -0.76, "r²SCAN+rVV10": -0.87, "range": "0.13 eV, 17% of their mean size", "signs": "agree"}, "in_rev-vdW-DF2": {"move_off_the_site_Å": 0.22, "height_over_the_clean_face's_outermost_atoms_Å": 0.12, "nearest_neighbours_Å": {"Si": [2.65, 2.65, 2.66, 2.66, 2.66, 2.66, 2.68, 2.68]}, "bader_charge_e": 1.1, "largest_move_of_a_film_atom_Å": 0.09, "it_and_its_neighbours_Å": "Ti 0.00 0.00 0.12; Si -1.32 2.29 -0.09; Si 1.32 -2.29 -0.09; Si 2.65 0.05 0.01; Si 1.38 2.27 0.01; Si -2.65 -0.05 0.01; Si -1.38 -2.27 0.01; Si 0.64 -1.10 -2.24; Si -0.64 1.11 -2.24"}}, {"site_under_the_outermost_atoms_Å": 2.3, "the_guest_lies": "in the site", "formation_energy_eV": {"rev-vdW-DF2": 0.18, "RPBE": 0.3, "BEEF-vdW": 0.3, "r²SCAN+rVV10": 0.36, "range": "0.18 eV, 63% of their mean size", "signs": "agree"}, "energy_over_that_at_4.6_Å_eV": {"rev-vdW-DF2": -0.07, "RPBE": -0.07, "BEEF-vdW": -0.06, "r²SCAN+rVV10": -0.08, "range": "0.02 eV, of values near zero", "signs": "agree"}, "in_rev-vdW-DF2": {"move_off_the_site_Å": 0.07, "height_over_the_clean_face's_outermost_atoms_Å": -2.24, "nearest_neighbours_Å": {"Si": [2.63, 2.63, 2.63, 2.63, 2.63, 2.63, 2.64, 2.64, 2.65, 2.65], "Mo": [3.11, 3.11]}, "bader_charge_e": 1.09, "largest_move_of_a_film_atom_Å": 0.08, "it_and_its_neighbours_Å": "Ti 0.00 0.00 -2.24; Si -1.33 -2.27 -2.26; Si 1.31 -2.28 -2.26; Si -2.63 -0.02 -2.26; Si 2.63 0.02 -2.26; Si -1.31 2.28 -2.26; Si 1.33 2.27 -2.26; Si 0.65 -1.12 -4.54; Si -0.65 1.12 -4.54; Si 0.64 -1.12 0.08; Si -0.64 1.12 0.08; Mo -1.96 -1.13 -0.11; Mo 1.96 1.13 -0.11"}}, {"site_under_the_outermost_atoms_Å": 4.6, "the_guest_lies": "in the site", "formation_energy_eV": {"rev-vdW-DF2": 0.25, "RPBE": 0.37, "BEEF-vdW": 0.36, "r²SCAN+rVV10": 0.44, "range": "0.19 eV, 54% of their mean size", "signs": "agree"}, "in_rev-vdW-DF2": {"move_off_the_site_Å": 0.02, "height_over_the_clean_face's_outermost_atoms_Å": -4.54, "nearest_neighbours_Å": {"Si": [2.62, 2.62, 2.62, 2.62, 2.62, 2.62, 2.62, 2.62, 2.64, 2.64]}, "bader_charge_e": 1.08, "largest_move_of_a_film_atom_Å": 0.03, "it_and_its_neighbours_Å": "Ti 0.00 0.00 -4.54; Si 1.31 -2.27 -4.54; Si -1.31 2.27 -4.54; Si 0.65 -1.12 -6.82; Si -0.65 1.12 -6.82; Si 2.62 0.01 -4.54; Si -2.62 -0.01 -4.54; Si 1.32 2.27 -4.54; Si -1.32 -2.27 -4.54; Si -0.64 1.11 -2.24; Si 0.64 -1.11 -2.24"}}], "run_times": ["rev-vdW-DF2 single points on a crystal at several volumes in VASP, 3 runs (1 to 3 atoms): 353 to 539 s each on 16 vCPUs (AMD EPYC).", "RPBE single points on a crystal at several volumes in VASP, 3 runs (1 to 3 atoms): 25 to 72 s each on 16 vCPUs (AMD EPYC).", "BEEF-vdW single points on a crystal at several volumes in VASP, 3 runs (1 to 3 atoms): 420 to 542 s each on 16 vCPUs (AMD EPYC).", "r²SCAN+rVV10 single points on a crystal at several volumes in VASP, 3 runs (1 to 3 atoms): 94 to 568 s each on 16 vCPUs (AMD EPYC).", "a search with the learned potential PET-MAD, 4 runs (54 atoms): 37 to 50 s each on 16 vCPUs (AMD EPYC, Intel Xeon).", "rev-vdW-DF2 relaxation of a slab in VASP, with the learned potential PET-MAD choosing the steps, 5 runs (54 atoms): 353 to 525 s each on 16 vCPUs (AMD EPYC, Intel Xeon).", "rev-vdW-DF2 single point on a slab in VASP, with Bader's charges by critic2, 4 runs (54 atoms): 416 to 789 s each on 16 vCPUs (AMD EPYC, Intel Xeon).", "RPBE, BEEF-vdW and r²SCAN+rVV10 single points on a slab in VASP, 4 runs (54 atoms): 1,806 to 3,696 s each on 16 vCPUs (AMD EPYC, Intel Xeon).", "rev-vdW-DF2 test for spin in VASP, 4 runs (54 atoms): 875 to 5,185 s each on 16 vCPUs (AMD EPYC, Intel Xeon)."]}